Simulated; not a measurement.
{"formula": "Ba3LaSb2O9", "space_group": "P-3m1", "property": "plasma frequency and Fermi velocity", "method": {"name": "r²SCAN", "program": "The DFT code and BoltzTraP2 26.3.1", "known_error": "In our tests on 28 metals, its plasma frequencies missed the measured ones by 13% in the median and were mostly too high, most of all in the magnets Fe and FeSn, at 1.7 and 2.6 times the measured."}, "notes": ["BoltzTraP2 interpolated the bands from 238 irreducible k-points. The sums over the Fermi surface are at 300 K, without spin–orbit coupling. The plasma frequency is Drude's, unscreened. All electrons are taken to have one mean free path λ, which isn't calculated. Correlations that make electrons heavier are left out."], "caution": "The crystal's structure or ground state is in some doubt; see the notes after the results.", "structure": {"cell": {"a": 6.084, "c": 7.476}, "sites": [["Ba", "1a", 0, 0, 0], ["Ba", "2d", "1/3", "2/3", 0.317], ["La", "1b", 0, 0, 0.5], ["Sb", "2d", "1/3", "2/3", 0.838], ["O", "3e", 0.5, 0, 0], ["O", "6i", 0.1784, 0.8216, 0.6862]], "relaxed_in": "r²SCAN", "starting_structure": "a calculated one from the Alexandria database"}, "values": {"plasma_frequency_eV": 2.09, "rms_fermi_velocity_1e5_m_per_s": 5.33, "resistivity_times_mean_free_path_1e-16_ohm_m2": 63.4, "lowest_plasma_frequency_eV": 0.6, "highest_plasma_frequency_eV": 2.52, "resistivity_times_mean_free_path_along_best_axis_1e-16_ohm_m2": 43.9, "resistivity_times_mean_free_path_along_worst_axis_1e-16_ohm_m2": 558}, "ground_state": {"method": "r²SCAN", "program": "dft", "energy_above_hull_meV_per_atom": 70, "magnetic_order": "none"}, "notes_on_the_results": {"notes": ["The plasma frequency is 2.52 eV in the ab plane and 0.60 along c, with a root mean square of 2.09. On their own k-mesh, these sums have 0.094 states per eV and atom at the Fermi level.", "The resistivity times λ is 43.9 × 10⁻¹⁶ Ω m² in the ab plane and 558 along c, with a harmonic mean of 63.4.", "The remaining notes are on the crystal's structure and ground state.", "The ground state's Fermi level lies about 1.6 eV above a gap of about 1.6 eV, with 1 electron between them for every 15 atoms.", "By the formula's charges, its Sb has a partly filled s shell, so in the real crystal those ions may split into two valences and open a gap. In our tests BaBiO₃, SrBiO₃ and BiO₂ were metals with one Bi site, but had gaps in lower forms with two."]}, "run_times": {"this_property": ["r²SCAN single point with band energies, 5 runs (15 atoms, 243 k-points): from 7 s (bands at 55 k-points) to 19 s (bands at 320 k-points) on 16 vCPUs, summing to 64 s.", "BoltzTraP2, band interpolation and Boltzmann transport, 3 runs (15 atoms, 1 band): from 2 s (55 irreducible k-points) to 2 s (238 irreducible k-points) on 4 vCPUs (AMD EPYC), summing to 6 s.", "Together these used 17 vCPU-minutes."]}}